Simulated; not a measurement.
{"formula": "Ca3Pm2UN6", "space_group": "C2/m", "property": "Bader charges", "method": {"name": "r²SCAN, with Bader's analysis of the density", "program": "our DFT code", "known_error": "In our tests on ten compounds of lanthanides with 4f in the core, our DFT code's charge on the lanthanide was 0.03 to 0.08 e higher than VASP's, and no other element's differed by more."}, "notes": ["A Bader charge is not an oxidation state: in a salt it's usually smaller, and in an alloy it also counts how the atoms share the space.", "Our own script averages the atoms' charges, and gives any maximum of the density on a bond between two like atoms of a non-metal or metalloid to those atoms.", "The values leave out spin–orbit coupling.", "The remaining notes are on the crystal's structure and ground state.", "Pm is calculated as trivalent, with its 4f electrons held in the core, so their moment and levels are left out. Its PAW file is pslibrary's, regenerated with an added f projector that was set by agreement with VASP.", "In our tests against measurement, r²SCAN bound U₂N₃ too strongly, by 0.12 to 0.15 eV per atom, though it had UN's formation energy right.", "The gap in r²SCAN is typically 20 to 30% too narrow, by our tests.", "With spin–orbit coupling a gap in r²SCAN is usually too narrow, so it needn't be nearer the real one than the gap without.", "The ground state's values with spin–orbit coupling are our DFT code's without it, plus the changes that VASP finds in r²SCAN, since our DFT code can't add it with our PAW files that hold 4f electrons in the core."], "caution": "The crystal's structure or ground state is in some doubt; see the notes after the results.", "structure": {"cell": {"a": 6.137, "b": 10.635, "c": 6.073, "beta": 109.79}, "sites": [["Ca", "2a", 0, 0, 0], ["Ca", "4g", 0, 0.3367, 0], ["Pm", "4h", 0, 0.1671, 0.5], ["U", "2d", 0, 0.5, 0.5], ["N", "4i", 0.2734, 0, 0.7172], ["N", "8j", 0.2253, 0.3493, 0.7244]], "relaxed_in": "r²SCAN", "starting_structure": "a calculated one from the Alexandria database"}, "values": {"mean_charges_e": {"Ca": 1.46, "Pm": 1.88, "U": 2.44, "N": -1.76}, "mean_basin_volumes_Å3": {"Ca": 12.7, "Pm": 16.7, "U": 15.2, "N": 16.6}}, "ground_state": {"method": "r²SCAN", "program": "our DFT code", "energy_above_hull_meV_per_atom": 1, "magnetic_order_without_4f_moments": "none"}, "notes_on_the_results": {"notes": ["The remaining notes are on the crystal's structure and ground state.", "The ground state's band edges weren't searched for again with spin–orbit coupling, so its gap with that may be too wide."]}, "run_times": {"this_property": ["Our DFT code, r²SCAN single point with Bader charges (12 atoms, 6×6×6 k-mesh): 24 s on 4 vCPUs (Intel Xeon)."]}}